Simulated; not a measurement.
{"formula": "Tl4SiS4", "space_group": "Cc", "property": "refractive index and optical absorption", "method": {"name": "r²SCAN+rVV10 by independent particles, moved to HSE06's gap, without excitons, local fields, phonons or spin–orbit coupling", "program": "dft", "known_error": "In our tests on 54 crystals with direct gaps over 1.2 eV, it missed the refractive index measured below the gap by 3% on average, while Abbe numbers were about a quarter too high, and absorption near the edge was often only half the measured."}, "notes": ["If p, d or f levels of Tl form a band edge, spin–orbit coupling mixes them, which can brighten a weak or forbidden transition, though not one that parity forbids.", "The onsets share the error of HSE06's gap. In our tests on 56 compounds of Tl, Pb or Bi, HSE06 without spin–orbit coupling missed the measured gap by 0.5 eV on average, and was usually too wide.", "Coordinates of k are in the reciprocal axes of the conventional cell.", "The remaining notes are on the crystal's structure and ground state.", "The gap in r²SCAN+rVV10 is typically 20 to 30% too narrow, by our tests.", "With spin–orbit coupling a gap in r²SCAN+rVV10 is usually too narrow, so it needn't be nearer the real one than the gap without."], "caution": "Some of these results are doubtful; see the notes after them.", "structure": {"cell": {"a": 12.526, "b": 11.184, "c": 7.513, "beta": 112.79}, "sites": [["Tl", "4a", 0, -0.0022, 0], ["Tl", "4a", 0.0902, 0.2909, 0.4738], ["Tl", "4a", 0.1625, 0.374, 0.9953], ["Tl", "4a", 0.2967, 0.1133, 0.9042], ["Si", "4a", 0.3731, 0.2102, 0.4487], ["S", "4a", 0.2066, 0.1475, 0.2644], ["S", "4a", 0.3523, 0.3484, 0.6271], ["S", "4a", 0.456, 0.2779, 0.2709], ["S", "4a", 0.4693, 0.0641, 0.6211]], "relaxed_in": "r²SCAN+rVV10", "starting_structure": "a calculated one from the Materials Project"}, "values": {"refractive_index_at_long_wavelengths": 2.71, "electronic_permittivity": 7.37, "refractive_index_at_589_nm": 3.01, "refractive_index_at_589_nm_by_polarisation": {"along c": 2.92, "perpendicular to the bc plane": 3.0, "along b": 3.09}, "birefringence_at_long_wavelengths": 0.11, "birefringence_at_589_nm": 0.163, "abbe_number": null, "onset_of_direct_absorption_at_1_per_μm_eV": 2.72, "onset_above_band_gap_eV": 0.28, "onset_of_direct_absorption_at_10_per_μm_eV": 2.98, "direct_absorption_at_589_nm_per_μm": 0, "efficiency_of_an_ideal_solar_cell_0.5_μm_thick_by_direct_absorption_percent": 7.6}, "ground_state": {"method": "r²SCAN+rVV10", "program": "dft", "energy_above_hull_meV_per_atom": 0, "magnetic_order": "none"}, "notes_on_the_results": {"notes": ["Every transition is moved up by 0.36 eV, which makes the least direct gap 2.68 eV, as in HSE06. The band gap in HSE06 is 2.44 eV, and without phonons nothing is absorbed between the two.", "The transition across r²SCAN+rVV10's least direct gap, at a point near k = (0.22, 0, 0.27), is weak: its Kane energy 2|p|²/m is 0.39 eV, as a mean over polarisations. The first transition at that point whose mean Kane energy is 1 eV or more lies 0.52 eV higher.", "The polarisations' onsets lie close together: their spread, from where one reaches 1 per μm to where all do, is 0.04 eV.", "Up to 10 eV, the mean ε₂, smoothed, has a peak of 11 at 4.1 eV.", "The mean index rises by 0.3218 from 656 to 486 nm, for an Abbe number of 6.2, which doesn't count, since the crystal absorbs at or near those wavelengths.", "Sunlight (AM1.5G) offers 6.9 mA/cm² above the band gap of 2.44 eV, of which a film 500 nm thick on a mirror, with no reflection at its front, absorbs 3.9 by direct transitions. With only the radiative loss of a perfect absorber with that gap, a film's efficiency would be 7.6%.", "Spin–orbit coupling, which is left out, narrows the least direct gap by 0.20 eV, and may move the onsets by as much."]}, "run_times": {"this_property": ["HSE06 single point with band energies (18 atoms, 3×3×3 k-mesh, bands at 7 k-points): 70 s on 16 vCPUs (AMD EPYC).", "r²SCAN+rVV10 single point with independent-particle optics, 2 runs (18 atoms, 36 k-points): 52 s (1 k-point for the optics, 33 empty bands) and 11 min (87 empty bands) on 4 vCPUs (AMD EPYC).", "Together these used 67 vCPU-minutes."]}}